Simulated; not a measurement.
{"series": "Capture at the levels of Sc_Al–N_i in wurtzite AlN", "what_changes": "the charge", "about": "These values are gathered from the members' own records, and the series may have further members that aren't given here. A pair of members is compared in the methods that have both. The methods disagree on it if two put it in opposite orders, each by more than any stated margin, and it's otherwise too close to tell if one is within that margin. Signs are counted likewise. A percentage is null where the mean size is within the margin. Agreement between methods doesn't show that they're right.", "quantities": [{"quantity": "the level above the valence band, in eV", "methods_and_checks": ["DFT, in supercells of 120 to 224 sites, with the screened hybrid HSE06, r²SCAN with 1/ε∞ of exact exchange (DD-r²SCAN), the middle-range hybrid HISS and plain r²SCAN. Each has its own band edges and its own curves, along the line between the two charges' minima. A small v is a vacancy. HSE06's levels passed their lab check, missing 55 measured ones, mostly in Si, Ge and GaN, by 0.13 eV on average (10% of the gap), while HISS's and r²SCAN's failed it. HSE06's differences within a host missed by 0.14 eV, nearly their own mean size, its only three in oxides were about 0.4 eV too shallow, and no gate oxide or silicon nitride was checked."], "members": [{"member": "(+2/+1)", "note": "Its own record has further notes. It's outside the gap in r²SCAN.", "r²SCAN": 0.0}, {"member": "(+1/0)", "note": "Its own record has further notes."}, {"member": "(0/-1)", "HSE06": 2.59, "DD-r²SCAN": 3.1, "HISS": 3.04, "r²SCAN": 2.05}]}, {"quantity": "the mean of the two charges' relaxation energies, in eV"}, {"quantity": "the classical barrier to capturing a hole, in eV, where the level is in the gap and the curves give one under 2.5", "methods_and_checks": ["DFT, in supercells of 120 to 224 sites, with the screened hybrid HSE06, r²SCAN with 1/ε∞ of exact exchange (DD-r²SCAN), the middle-range hybrid HISS and plain r²SCAN. Each has its own band edges and its own curves, along the line between the two charges' minima. A small v is a vacancy. These missed their lab check: half of 16 in HSE06 were 0.12 to 2.3 eV where the measured activation energy is under 0.09, so a high one doesn't show that the real capture is slow."], "members": [{"member": "(+2/+1)", "note": "Its own record has further notes. HSE06's, DD-r²SCAN's and HISS's rest on an extended curve."}, {"member": "(+1/0)", "note": "Its own record has further notes. r²SCAN's rests on an extended curve."}, {"member": "(0/-1)", "note": "HSE06's, DD-r²SCAN's, HISS's and r²SCAN's rest on an extended curve."}]}]}